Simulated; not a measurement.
{"formula": "KSrBr3", "space_group": "R-3", "property": "Bader charges", "method": {"name": "r²SCAN+rVV10, with Bader's analysis of the density", "program": "our DFT code", "known_error": "In our tests on over 100 crystals, our DFT code's and VASP's mean charges of an element differed by 0.01 e in the median, and by about 0.3 e at most, in perchlorates, where our DFT code's match a calculation with all the electrons."}, "notes": ["A Bader charge is not an oxidation state: in a salt it's usually smaller, and in an alloy it also counts how the atoms share the space.", "Our own script averages the atoms' charges, and gives any maximum of the density on a bond between two like atoms of a non-metal or metalloid to those atoms.", "The remaining notes are on the crystal's structure and ground state.", "The gap of a halide in r²SCAN+rVV10 is typically 25 to 35% too narrow, by our tests."], "caution": "The crystal's structure or ground state is in some doubt; see the notes after the results.", "values": {"mean_charges_e": {"K": 0.85, "Sr": 1.59, "Br": -0.81}, "mean_basin_volumes_Å3": {"K": 22.2, "Sr": 19.8, "Br": 46.7}}, "structure": {"cell": {"a": 7.912, "c": 21.124}, "sites": [["K", "6c", 0, 0, 0.1412], ["Sr", "6c", 0, 0, 0.3447], ["Br", "18f", 0.0219, 0.3834, 0.9186]], "relaxed_in": "r²SCAN+rVV10", "starting_structure": "a calculated one, made by putting other elements into a structure from the Materials Project or the Crystallography Open Database and relaxing it with the learned potential PET-OMat"}, "ground_state": {"method": "r²SCAN+rVV10", "program": "our DFT code", "energy_above_hull_meV_per_atom": 47, "magnetic_order": "none"}, "notes_on_the_results": {"notes": ["The basins leave out 5% of the cell, where the density is under 0.001 electrons per bohr³.", "The remaining notes are on the crystal's structure and ground state.", "Another structure of this formula, one built by analogy with a form of KCaBr₃, in space group Cmcm, lies 24 meV per atom below the crystal."]}, "run_times": {"this_property": ["Our DFT code, r²SCAN+rVV10 single point with Bader charges (10 atoms, 100 k-points): 27 s on 4 vCPUs (Intel Xeon)."]}}